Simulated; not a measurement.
{"formula": "Zr3Ni12Ga", "space_group": "P4/mmm", "property": "orbital make-up of the electronic states", "method": {"name": "r²SCAN, with Löwdin's projections of the states", "program": "our DFT code", "known_error": "In our tests on 61 crystals, our DFT code and VASP agreed within 0.05 eV on a centre and 1 point on a share nine times in ten, but another choice of orbitals often changes a share by 10 to 60% of itself, and typically moves a centre by 0.1 eV, or by 0.3 for an early metal's d and 0.7 for a metal's p."}, "notes": ["Our DFT code projects the states on free atoms' orbitals, made orthogonal by Löwdin's method, and our own script averages over energy, so counts and shares are approximate.", "A shell's centre is the mean energy of the middle 80% of its filled states, over all its element's atoms, and its marks are the means around their 10% and 90% points. Its count includes its share of the bonds, so a formally empty shell has one too.", "Energies are from the Fermi level, and states are counted down to −12 eV, or −17 for Zr 4d, Ga 4s and Ga 4p. A shell may have gaps between its marks, so its centre is a mean and needn't be a level. Weight in a distant band can pull a mark far out, and the centre too.", "Densities of states are of both spins, and are converged to about 5%, except beside narrow peaks and in dips. Those at the Fermi level are averaged over about 0.1 eV, so beside a steep edge they take in its tail.", "The rest of the states lies in shells that aren't named, such as most elements' outer s, or in no orbital, as between the atoms. Most metals' empty p shells aren't projected on, so their neighbours' counts and shares take in part of that weight."], "caution": "The crystal's structure or ground state is in some doubt; see the notes after the results.", "values": {"filled_shells": {"Zr 4d": {"electrons_per_atom": 3.3, "centre_eV": -3.2, "lower_mark_eV": -4.9, "upper_mark_eV": -1.2}, "Ni 3d": {"electrons_per_atom": 8.9, "centre_eV": -2.01, "lower_mark_eV": -3.6, "upper_mark_eV": -0.7}, "Ga 4s": {"electrons_per_atom": 1.3, "centre_eV": -7.47, "lower_mark_eV": -9.7, "upper_mark_eV": -2.3}, "Ga 4p": {"electrons_per_atom": 2.6, "centre_eV": -4.26, "lower_mark_eV": -6.8, "upper_mark_eV": -1.7}}, "states_at_the_fermi_level_per_eV_per_atom": 0.34, "mean_states_per_eV_per_atom_in_ranges_from_the_fermi_level": {"−1.5 to 0 eV": 1.64, "−0.3 to 0 eV": 0.53, "0 to 0.3 eV": 0.15, "0 to 1.5 eV": 0.64}, "shares_at_the_fermi_level_percent": {"Ni 3d": 78, "Zr 4d": 7, "Ga 4p": 2, "the rest": 12}, "states_at_the_fermi_level_per_eV_per_atom_of_its_element": {"Zr 4d": 0.13, "Ni 3d": 0.35, "Ga 4s": 0.023, "Ga 4p": 0.13}}, "structure": {"cell": {"a": 3.693, "c": 14.505}, "sites": [["Zr", "1a", 0, 0, 0], ["Zr", "2g", 0, 0, 0.259], ["Ni", "1c", 0.5, 0.5, 0], ["Ni", "1d", 0.5, 0.5, 0.5], ["Ni", "2h", 0.5, 0.5, 0.2563], ["Ni", "4i", 0, 0.5, 0.1282], ["Ni", "4i", 0, 0.5, 0.3856], ["Ga", "1b", 0, 0, 0.5]], "relaxed_in": "r²SCAN", "starting_structure": "a calculated one from the Alexandria database"}, "ground_state": {"method": "r²SCAN", "program": "our DFT code", "energy_above_hull_meV_per_atom": 19, "magnetic_order": "ferromagnetic", "kind_of_order_is_decided_in_this_method": false}, "notes_on_the_results": {"notes": ["Within 1.5 eV of the Fermi level the density of states, per eV and atom and averaged over about 0.1 eV, is highest (2.79) at −1.45 eV. Within 1.5 eV of the Fermi level it is lowest (0.084) at +0.30 eV.", "The remaining notes are on the crystal's structure and ground state.", "The magnetic order is undecided, since the lowest states are too close to rank with confidence. DFT often gives a metal weak moments that the real one lacks, so this one's may not be real."]}, "run_times": {"this_property": ["Our DFT code, r²SCAN single point with density of states (16 atoms, 300 k-points, 1,620-point k-mesh for the density of states, spin-polarised): 2.1 min on 16 vCPUs (Intel Xeon)."]}}